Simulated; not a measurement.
{"formula": "NdEr3S6", "space_group": "P2_1/m", "property": "self-trapping of a carrier as a small polaron", "of": {"carrier": "hole"}, "method": {"name": "r²SCAN supercell at one k-point, searched from several distortions in PBEsol, with the carrier's self-interaction avoided by taking its energy from an orbital of the distorted, neutral cell and its forces from a run with a twentieth of it, and corrected for the cell's size", "program": "VASP 6.6.1, with our DFT code for the permittivities, and pydefect 0.10.1 for the correction", "known_error": "In 34 cases in oxides and halides, of which only three were free holes, it agreed with measurement on whether a carrier traps itself."}, "notes": ["Only a few of the crystal's bonds and sites were distorted, so a trap elsewhere isn't ruled out.", "The remaining notes are on the crystal's structure and ground state.", "Nd and Er are calculated as trivalent, with their 4f electrons held in the core, so those moments and levels are left out. Their PAW files are pslibrary's, regenerated with an added f projector that was set by agreement with VASP.", "The gap in r²SCAN is typically 20 to 30% too narrow, by our tests."], "structure": {"cell": {"a": 10.992, "b": 3.952, "c": 11.262, "beta": 108.85}, "sites": [["Nd", "2e", 0.0492, 0.25, 0.1952], ["Er", "2e", 0.1614, 0.25, 0.5868], ["Er", "2e", 0.4412, 0.25, 0.3328], ["Er", "2e", 0.6801, 0.25, 0.0019], ["S", "2e", 0.1186, 0.25, 0.9635], ["S", "2e", 0.3944, 0.25, 0.5584], ["S", "2e", 0.4777, 0.25, 0.1117], ["S", "2e", 0.7343, 0.25, 0.7719], ["S", "2e", 0.8027, 0.25, 0.2513], ["S", "2e", 0.9182, 0.25, 0.5932]], "relaxed_in": "r²SCAN", "starting_structure": "a calculated one from the Materials Project"}, "values": {"trapping_energy_eV": 0.0}, "ground_state": {"method": "r²SCAN", "program": "our DFT code", "energy_above_hull_meV_per_atom": 0, "magnetic_order_without_4f_moments": "none"}, "notes_on_the_results": {"notes": ["The supercell has 60 atoms, and its images lie 11.0 Å apart. In that cell, at one mean-value k-point, away from Γ, VASP relaxed six starting distortions with PBEsol, and then with r²SCAN the two lowest that stayed localised and the likeliest that didn't. In r²SCAN, at that k-point, the undistorted cell's highest filled orbital is 88% on S and 10% on Er, counting only what lies within spheres about the atoms.", "No self-trapped hole was found. Held on a pair of S that were 3.41 Å apart, it costs 0.22 eV more than a free hole at the valence-band top, and is on the verge of spreading out. So the trapping energy is given as 0. A large polaron, wider than the cell, isn't ruled out.", "A starting distortion around a single atom was calculated for S, and for no other element. A lower state may have been missed, since the starting structures covered three of the six sites of S. The 4f shell of Er and Nd is frozen, so the hole can't go into it here. If it does in the real crystal, it is trapped more deeply."]}, "run_times": {"this_property": ["Our DFT code, r²SCAN single point (20 atoms, 24 k-points): 19 s on 4 vCPUs (Intel Xeon).", "Our DFT code, r²SCAN DFPT Γ-point phonons, permittivity and Born charges with their ground state (20 atoms, 48 k-points, 336-point k-mesh for the field's response in a reduced basis): 34 min on 16 vCPUs (Intel Xeon).", "pydefect, finite-size charge corrections, 7 runs: 2 to 7 s each on 4 vCPUs (AMD EPYC), summing to 34 s."]}}